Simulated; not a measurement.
{"property": "adsorption energy", "adsorbate": "HNMe2", "adsorbate_name": "dimethylamine", "adsorbate_formula": "C2H7N", "surface": "bare rutile GeO₂(110)", "series": ["Adsorption of HNMe2 on the bare (110) faces of rutile oxides, changing the metal"], "definition": "The energy of the slab with one adsorbate, less those of the relaxed clean slab and the free adsorbate, so that a negative one means binding. It has no zero-point, thermal or spin–orbit term.", "method": "Plane-wave PAW DFT, with a dipole correction and Gaussian smearing of 0.01 eV, extrapolated to none. r²SCAN+rVV10 relaxed the slabs at a cutoff of 570 eV with the Γ point. rev-vdW-DF2, RPBE-D3, HSE06-D3 and ωB97M-V are self-consistent single points on those structures, at 510 eV (570 for ωB97M-V). D3 is the dftd3 library's, with zero damping for RPBE and Becke–Johnson damping for HSE06. The free adsorbate is in a box, at Γ, relaxed from a conformer that the learned potential OrbMol chose. The DFT code's cutoffs are the middle of a smooth edge, and its single points have its search for lower electronic states. The slab's runs have no spin, and that with the adsorbate was tested for a magnetic state.", "slab": "The slab was cut from the bulk crystal, with 4 trilayers, of which the lowest 2 are held. Its back is bare and relaxed. Its cell has 96 O and 48 Ge, and one adsorbate on one side, which is 0.93 per nm².", "search": "The learned potential PET-MAD with D3 proposed poses from 80 starts and 48 further moves. DFT took a few steps in 2 trials, and went on to relax 1. The search was for the whole molecule, and didn't look for its reactions, whose products may lie much lower. Starts were put in contact, so a barrier may lie between the gas and a structure here.", "known_errors": "Against 25 measured energies of small molecules on bare MgO, TiO₂ and ZnO, r²SCAN+rVV10 passed our check. It missed them by 0.12 eV on average (20% of their mean), always binding too strongly, and changes between like cases by 0.08 eV (23%). The other methods' errors in the energies were 9% in rev-vdW-DF2, 17% in RPBE-D3, 24% in HSE06-D3 and 19% in ωB97M-V. In 76 adsorptions of molecules on silicon and, less often, its oxide and nitride, mostly weak ones, the mean differences from our values corrected to CCSD(T) were 8% (0.05 eV) for r²SCAN+rVV10, 10% for rev-vdW-DF2, 12% for ωB97M-V, 15% for RPBE-D3 and 17% for HSE06-D3. In 70 random cases, two searches that were at least as thorough as this one differed by over 0.05 eV in five (by up to 1.2 eV, or about 50%), and in a sixth only one of them found a minimum with the molecule whole. So a lower structure is missed in a few per cent or more. In 25 cases, 1.3 to 2 times the area moved the energy by 0.02 eV on average (1%), and 0.19 at most. In 27 cases on nine crystalline faces, a slab half as thick again moved it by 0.01 eV on average (1%) and 0.08 at most, but on rutile TiO₂(110) the thickness moved it by up to 0.3 eV (12%).", "notes": ["Binding on this face changes with the number of layers. On the bare slab, split water is bound about 0.1 eV (7%) more weakly than with five or six."], "adsorption_energy_eV": {"r²SCAN+rVV10": -2.38, "rev-vdW-DF2": -2.12, "RPBE-D3": -1.96, "HSE06-D3": -2.3, "ωB97M-V": -2.43}, "agreement": "The 5 functionals agree on the sign. They span 0.47 eV, or 20% of r²SCAN+rVV10's value.", "log10_of_the_desorption_rate_per_s": {"about": "Only an estimate, which takes the binding energy for the barrier. Its prefactor of 1e16 per second is assumed, and could be off by two or three powers of ten. Each 0.1 eV of error in the energy is about another, and r²SCAN+rVV10 mostly binds too strongly, so the true rate is probably higher, and may lie outside the range. A reaction may come first.", "150 °C": {"r²SCAN+rVV10": -12, "range_over_the_functionals": [-13, -7]}, "300 °C": {"r²SCAN+rVV10": -5, "range_over_the_functionals": [-5, -1]}}, "in_r²SCAN+rVV10": {"geometry": {"about": "A bond here is a distance within 0.4 Å of the sum of two covalent radii, or 0.3 Å with H.", "binding": "Its N is bonded to 1 Ge of the surface. It donates 1 hydrogen bond.", "bonds_to_the_surface": {"adsorbate N (which had bonds to 2 C and 1 H) to surface Ge (which had bonds to 5 O)": {"ang": [2.06], "bond_index_ICOBI": [0.51]}}, "hydrogen_bonds_ang": [{"adsorbate N–H···O": 1.91}], "height_of_its_lowest_N_over_the_outermost_O_ang": 0.81, "its_most_changed_bonds_free_and_adsorbed_ang": {"C–N": [[1.452, 1.483], [1.452, 1.483]], "N–H": [[1.012, 1.036]], "C–H": [[1.103, 1.091], [1.103, 1.091], [1.092, 1.087], [1.092, 1.088]]}, "angles_free_and_adsorbed_deg": {"at its bonded N": [[109.4, 109.4, 112.1], [108.0, 108.1, 110.1]]}, "largest_move_in_the_slab_but_for_H_ang": {"Ge": 0.23}, "shortest_distance_to_its_periodic_images_ang": 6.95}, "parts_of_the_energy_eV": {"straining_the_slab": 0.67, "straining_the_adsorbate": 0.09, "joining_the_two_in_those_shapes": -3.14}, "rVV10's_term_within_the_whole_eV": -0.39, "bader_charges_e": {"net_on_the_adsorbate's_atoms": 0.22, "at_its_closest_bonds_before_and_after": {"adsorbate N (which had bonds to 2 C and 1 H)": [-1.03, -1.14], "surface Ge (which had bonds to 5 O)": [2.53, 2.51]}}, "dipole_of_the_free_adsorbate_debye": 0.97, "shift_of_the_vacuum_level_on_adsorption_eV": -1.24, "structure": {"about": "In Å, from the slab's nearest atom, with z along the outward normal.", "cell_ang": [[10.619, 0.0, 0.0], [3.333, 10.083, 0.0], [0.0, 0.0, 33.0]], "adsorbate": ["C -2.87 1.88 1.53", "N -1.62 2.23 0.82", "C -0.91 3.32 1.54", "H -3.26 0.95 1.14", "H -2.64 1.73 2.59", "H -3.59 2.69 1.43", "H -1.00 1.40 0.82", "H 0.10 3.42 1.15", "H -0.83 3.06 2.59", "H -1.46 4.25 1.43"], "nearest_atoms_of_the_slab": ["O 0.00 0.00 0.00", "Ge -1.77 2.45 -1.22", "O 0.13 2.37 -1.24", "O -2.29 0.63 -1.24", "O -3.56 4.93 0.00", "O -3.65 2.53 -1.20", "O -1.25 4.26 -1.20", "Ge -4.11 0.76 -1.49", "Ge 0.57 4.14 -1.49", "O -5.91 3.30 0.02", "O -1.27 6.65 0.02", "Ge 1.22 0.79 -1.09", "Ge -1.13 -0.91 -1.10", "O -2.28 -1.74 0.01", "Ge -2.42 5.80 -1.08", "Ge -4.75 4.12 -1.08", "O 2.37 1.62 0.01", "O -4.59 -1.01 -1.16", "O 2.40 4.04 -1.16", "O 1.05 5.92 -1.15", "O -5.95 0.86 -1.15", "O 0.07 -0.10 -2.43"]}}, "orbital_levels_from_the_vacuum_eV": {"about": "A thin slab's edges differ from a thick crystal's, and may be those of either face. An empty level within 1.2 eV of the vacuum is left out.", "r²SCAN+rVV10": {"clean_slab_over_the_whole_zone": {"highest_filled": -8.26, "lowest_empty": -5.97}, "free_adsorbate": {"highest_filled": -5.28}, "with_the_adsorbate_on_the_mesh": {"highest_filled": -7.05, "lowest_empty": -4.71, "shares_of_those_on_the_adsorbate": [0.0, 0.01]}}, "HSE06": {"clean_slab_over_the_whole_zone": {"highest_filled": -9.12, "lowest_empty": -5.63}, "free_adsorbate": {"highest_filled": -6.07}, "with_the_adsorbate_on_the_mesh": {"highest_filled": -7.93, "lowest_empty": -4.36, "shares_of_those_on_the_adsorbate": [0.0, 0.01]}}}, "runs_below": "They are those on the slab with its adsorbate, and any that ran out of memory. The references' had like inputs, and are left out with their warnings. The first steps were stopped after six on purpose, which the DFT code can call a failure.", "run_times": ["search for poses with the learned potential PET-MAD-S 1.6.0 and D3 (154 atoms): 1,331 s on 16 vCPUs (Intel Xeon).", "r²SCAN+rVV10 first steps from several poses in the DFT code (154 atoms): 234 s on 8 vCPUs (Intel Xeon).", "r²SCAN+rVV10 relaxation (154 atoms): 257 s on 8 vCPUs (Intel Xeon).", "r²SCAN+rVV10 single point (154 atoms): 553 s on 8 vCPUs (Intel Xeon).", "rev-vdW-DF2 and RPBE single points (154 atoms): 169 s on 8 vCPUs (Intel Xeon).", "HSE06 single point (154 atoms): 408 s on 8 vCPUs (AMD EPYC).", "run in the DFT code that needed more memory: 779 s on 8 vCPUs (Intel Xeon).", "ωB97M-V single point (154 atoms): 772 s on 16 vCPUs (AMD EPYC)."]}